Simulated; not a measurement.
{"reaction": "[BMe2I]2 → 2 BMe2I", "what": "Splitting the dimer of iododimethylborane, in the gas", "ligands": {"Me": "methyl"}, "about": "Each species is calculated as one uncharged molecule in vacuum, in its lowest form found, whatever its form in a real solid, liquid or vapour. Molecules are chosen to fill series, and some have never been made.", "series": ["Splitting the dimer of MMe2I, in the gas", "Splitting the dimer of BIZ2, in the gas", "Splitting the dimer of BMe2Z, in the gas"], "method": {"program": "The DFT code, in Gaussian basis sets, with all electrons and scalar relativity (X2C).", "structures": "Shapes, conformers and spins were searched with the learned potential OrbMol-v2. The lowest few of each spin were then relaxed in PBE0-D3(BJ), which also gave the harmonic vibrations. That used x2c-TZVPPall on C and H, and the energies' basis on other atoms.", "energies": "Single points on those structures, each with a search for lower electronic states, in x2c-TZVPPall (quadruple zeta from K on) with added diffuse functions, and with no counterpoise correction. Open shells are unrestricted, and so is a singlet where that lowers it. Each species has the spin that is lowest in ωB97M-V, which is the main method. ωB97M(2) is a double hybrid.", "CCSD(T)": "On restricted Hartree–Fock orbitals, in x2c-TZVPPall, plus MP2's change on going to x2c-QZVPPall with added diffuse functions. Hf to Hg instead have cc-pwCVTZ-PP and cc-pwCVQZ-PP, with core potentials. The valence is correlated, with any shells just under it, and the rest is frozen. It isn't extrapolated to a complete basis.", "thermal_terms": "An ideal gas at 1 bar, of rigid rotors with PBE0-D3(BJ)'s unscaled harmonic vibrations. The entropy of modes under about 100 cm⁻¹ is damped by Grimme's formula. Only one conformer counts, so entropies and free energies of floppy molecules are rough. All the methods share these terms, and the spin–orbit shift.", "charges_and_bond_orders": "Intrinsic charges and spin populations come from the DFT code's own form of intrinsic atomic orbitals, and bond orders are Wiberg–Mayer indices in similar orbitals.", "spin_orbit_coupling": "Its shift is that of self-consistent two-component PBE0, in a triple-zeta basis with spin–orbit core potentials on heavy atoms. A light degenerate radical has its first-order lowering instead, and a free F, Cl or Br atom has its hydride's shift plus that lowering (an atom's from the DFT code's built-in PBE atom)."}, "check_against_measurements": "This reaction counts as unchecked, as the check had too few cases like it. On 20 measured enthalpies of splitting dimers (halides of Li, Na, K, Al, Ga, In, Sn and Fe, and Al2Me6), ωB97M-V is off by a mean of 5 kJ/mol (3.1%), and passes the marks that were set beforehand.", "check_of_the_search": "Of 139 random reactions that were searched again, with 2.5 times the effort and other random starts, 0 of 263 species and 2 of 32 saddles came out over 4 kJ/mol lower. The largest fall in a barrier was 41 kJ/mol (13%). The reaction enthalpies moved by a mean of 0.1 kJ/mol (0.04%). That leaves out 1 whose repeat hadn't ended.", "products_less_reactants": {"enthalpy_at_298_K_kJ_per_mol": {"ωB97M-V": 3.3, "PBE0-D3(BJ)": 17.0, "r²SCAN-D4": 6.2, "ωB97M(2)": 3.8, "CCSD(T)": 12.7}, "agreement": "The 5 values leave its sign open, as at least one is within 4 kJ/mol of zero. They span 14 kJ/mol.", "its_parts_kJ_per_mol": {"ωB97M-V electronic energy": 9.0, "spin–orbit shift": 0.6, "PBE0-D3(BJ) zero-point energy": -7.5, "heating to 298 K": 1.2}, "PBE0-D3(BJ)_entropy_at_298_K_J_per_mol_K": 210, "ωB97M-V_Gibbs_energy_at_1_bar_kJ_per_mol": {"298 K": -59, "500 K": -100, "700 K": -140}, "D3(BJ)_dispersion's_part_of_PBE0's_value_kJ_per_mol": 25.4}, "ceilings_on_the_rate": {"method": "A rough ceiling, as no path was searched: the equilibrium constant, times the rate at which the two products would rejoin if every collision of hard spheres 5 Å across did so, and at most kT/h. A barrier to rejoining, a change of spin or the need to line up makes the real rate lower, perhaps by powers of ten. It's the forward rate alone, in the high-pressure limit, so a small molecule at a reactor's pressure can be far slower, and a surface far faster. The rates aren't checked against measurements, and an error of 10 kJ/mol changes one 8-fold at 300 °C. The methods share their entropies, whose error can be tenfold too, and isn't in the spread.", "200 °C": "In every method it's at the cap that kT/h sets, 10^13.0 per s, so the energies don't limit it.", "300 °C": "In every method it's at the cap that kT/h sets, 10^13.1 per s, so the energies don't limit it.", "400 °C": "In every method it's at the cap that kT/h sets, 10^13.1 per s, so the energies don't limit it."}, "species": [{"species": "[BMe2I]2", "name": "iododimethylborane dimer", "formula": "C4H12B2I2", "spin": "singlet", "starts_relaxed": {"by the learned potential": 48, "by DFT, until clearly higher": 4}, "in_PBE0-D3(BJ)": {"bonds_to_the_centre": [{"ligand": "Me", "count": 4, "distances_Å": {"B–C": 1.569}, "bond_order": 1.05, "relaxed_force_constant_N_per_m": 363, "ligand's_intrinsic_charge_e": -0.11}, {"ligand": "I", "count": 2, "binds": "bridging", "distances_Å": {"B–I": [2.387, 2.39]}, "sum_of_those_bonds'_orders": 1.44, "ligand's_intrinsic_charge_e": 0.13}], "angles_degrees": {"C–B–C": [124], "C–B–I": [108, 109], "I–B–I": [95]}, "distance_between_the_centres_Å": 3.173, "bond_order_between_the_centres": 0.03, "centre's_charge_e": {"intrinsic": 0.1, "Bader": 1.64}, "dipole_moment_D": 0.22, "highest_filled_level_eV": -7.47, "orbital_gap_eV": 6.15, "zero_point_energy_kJ_per_mol": 412.6, "entropy_at_298_K_J_per_mol_K": 471, "strongest_harmonic_infrared_bands_[cm⁻¹,km/mol]": [[387, 107], [791, 86], [945, 221], [990, 334], [1341, 140]], "atoms_Å": "B 0.000 0.000 0.000; C -1.423 0.227 0.621; H -1.321 0.541 1.665; H -1.977 -0.718 0.621; H -2.027 0.971 0.104; C 1.044 -1.021 0.576; H 0.613 -2.027 0.570; H 1.270 -0.766 1.616; H 1.988 -1.061 0.031; I -0.228 -0.395 -2.343; B 1.380 1.364 -2.511; C 0.839 2.461 -3.493; H 0.848 2.073 -4.517; H 1.504 3.332 -3.472; H -0.171 2.805 -3.272; C 2.807 0.721 -2.631; H 3.568 1.505 -2.564; H 2.912 0.244 -3.611; H 3.034 -0.027 -1.872; I 1.077 2.115 -0.264"}}, {"species": "BMe2I", "name": "iododimethylborane", "formula": "C2H6BI", "spin": "singlet", "starts_relaxed": {"by the learned potential": 16, "by DFT, until clearly higher": 1}, "in_PBE0-D3(BJ)": {"bonds_to_the_centre": [{"ligand": "Me", "count": 2, "distances_Å": {"B–C": 1.553}, "bond_order": 1.06, "relaxed_force_constant_N_per_m": 383, "ligand's_intrinsic_charge_e": -0.1}, {"ligand": "I", "count": 1, "distances_Å": {"B–I": 2.156}, "bond_order": 1.2, "relaxed_force_constant_N_per_m": 191, "ligand's_intrinsic_charge_e": -0.03}], "angles_degrees": {"C–B–C": [124], "C–B–I": [118]}, "centre's_charge_e": {"intrinsic": 0.22, "Bader": 1.71}, "dipole_moment_D": 1.95, "highest_filled_level_eV": -7.23, "orbital_gap_eV": 6.09, "zero_point_energy_kJ_per_mol": 202.5, "entropy_at_298_K_J_per_mol_K": 340, "strongest_harmonic_infrared_bands_[cm⁻¹,km/mol]": [[450, 29], [1054, 236], [1170, 26], [1318, 29], [1336, 123]], "atoms_Å": "B 0.000 0.000 0.000; C -0.842 -0.653 -1.130; H -1.517 -1.441 -0.799; H -0.219 -1.016 -1.952; H -1.472 0.143 -1.550; C 1.401 0.639 -0.207; H 1.558 0.966 -1.238; H 2.138 -0.154 -0.018; H 1.636 1.450 0.481; I -0.831 0.022 1.989"}}], "notes_on_the_results": {"remarks": ["The dimer is bridged by 2 I."]}, "run_times": ["search over shapes, conformers and spins, with the learned potential OrbMol-v2, 2 runs (10 to 20 atoms): 21 to 192 s each on 4 vCPUs (AMD EPYC).", "PBE0-D3(BJ) relaxations and vibrations, in the DFT code (20 atoms): 471 s on 8 vCPUs (AMD EPYC).", "single points in four functionals, with PBE0's charges and bond orders, in the DFT code (20 atoms): 194 s on 8 vCPUs (AMD EPYC).", "PBE0-D3(BJ) relaxations and vibrations, in the DFT code (10 atoms): 41 s on 4 vCPUs (AMD EPYC).", "single points in four functionals, with PBE0's charges and bond orders, in the DFT code (10 atoms): 56 s on 4 vCPUs (AMD EPYC).", "PBE0 single points without and with spin–orbit coupling, in the DFT code (20 atoms): 20 s on 8 vCPUs (AMD EPYC).", "CCSD(T) in a triple-zeta basis, and MP2 in a quadruple-zeta one, in the DFT code (20 atoms): 371 s on 32 vCPUs (AMD EPYC).", "PBE0 single points without and with spin–orbit coupling, in the DFT code (10 atoms): 5 s on 4 vCPUs (AMD EPYC).", "CCSD(T) in a triple-zeta basis, and MP2 in a quadruple-zeta one, in the DFT code (10 atoms): 28 s on 16 vCPUs (AMD EPYC)."]}